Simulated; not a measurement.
{"formula": "La6RhAu2", "space_group": "P2_1/c", "property": "relaxed structure and formation energy", "method": {"name": "r²SCAN", "program": "our DFT code", "known_error": "On alloys and other crystals with few anions or none in our tests, it missed measured formation enthalpies by 0.05 eV per atom and volumes by 1.5% on average. Its competing phases and elements may have used any of our builds. Put on one zero, their energies agreed within 0.13 meV per atom in nine of ten, but about one magnetic run in fifty ended in another state."}, "notes": ["The values with spin–orbit coupling rest on a further run, with no atom moved and the spins started along c. All the others leave it out. In our tests on six compounds, our DFT code and VASP differed by 0.01 eV per atom on average in the coupling's effect on the formation energy.", "The hull is built from a list of measured and predicted phases of these elements, in the same method. Most of those were relaxed by a learned potential and then loosely by DFT, which in a few left the potential's cell as it was.", "In our tests the cohesive energies of 22 transition metals missed by 0.4 eV per atom on average, and a compound carries its elements' errors in proportion.", "The states at the Fermi level are averaged over about 0.1 eV.", "A label such as La1 counts that element's sites, in the structure's order.", "The formation energy is relative to double hcp La, fcc Rh and fcc Au.", "Our list of phases has no other structure of this formula, so none was compared."], "caution": "Some of these results are doubtful; see the notes after them.", "structure": {"cell": {"a": 7.121, "b": 7.597, "c": 12.455, "beta": 120.36}, "sites": [["La", "4e", 0.1098, 0.0337, 0.2546], ["La", "4e", 0.2453, 0.6806, 0.0693], ["La", "4e", 0.3744, 0.1937, 0.0629], ["Rh", "2a", 0, 0, 0], ["Au", "4e", 0.3253, 0.1044, 0.7729]], "relaxed_in": "r²SCAN", "before_relaxation": {"source": "a calculated one from the Alexandria database", "space_group": "P2_1/c", "cell": {"a": 7.063, "b": 7.638, "c": 12.429, "beta": 120.17}, "sites": [["La", "4e", 0.1122, 0.0348, 0.2561], ["La", "4e", 0.2392, 0.6798, 0.0672], ["La", "4e", 0.3786, 0.1958, 0.0628], ["Rh", "2a", 0, 0, 0], ["Au", "4e", 0.3271, 0.1047, 0.7719]]}}, "values": {"formation_energy_eV_per_atom": -0.592, "energy_above_hull_meV_per_atom": 40, "cohesive_energy_eV_per_atom": 4.58, "band_gap_eV": 0.0, "states_at_fermi_level_per_eV_per_atom": 0.98, "unenhanced_sommerfeld_coefficient_mJ_per_K2_per_mol_of_atoms": 2.32, "density_g_per_cm3": 7.6, "volume_Å3_per_atom": 32.3, "magnetic_order": "ferromagnetic", "kind_of_order_is_decided_in_this_method": false, "net_moment_μB_per_formula_unit": 0.54, "formation_energy_with_spin_orbit_eV_per_atom": -0.607, "band_gap_with_spin_orbit_eV": 0.0, "states_at_fermi_level_with_spin_orbit_per_eV_per_atom": 0.99, "dimensions_of_bonding": 3, "is_polar": false, "nearest_neighbours_Å": {"La–Rh": 2.79, "La–Au": 3.08}, "neighbours": {"La1": "1 Rh at 2.87 Å, 2 Au at 3.10 and 3.12 Å and 4 La (1 at 3.89, 2 at 3.91 and 1 at 3.96 Å)", "La2": "1 Rh at 2.86 Å, 2 Au at 3.13 and 3.16 Å and 10 La at 3.82 to 4.13 Å", "La3": "1 Rh at 2.79 Å, 3 Au (1 at 3.08, 1 at 3.20 and 1 at 3.51 Å) and 10 La at 3.82 to 4.14 Å", "Rh": "6 La (2 at 2.79, 2 at 2.86 and 2 at 2.87 Å) [octahedron]", "Au": "7 La at 3.08 to 3.51 Å"}, "lowest_mixture_of_other_formulas": [{"formula": "La2Au", "space_group": "Pnma", "share_of_atoms": 0.5, "formation_energy_eV_per_atom": -0.632, "structure_is_from": "the Materials Project"}, {"formula": "La7Rh3", "space_group": "P6_3mc", "share_of_atoms": 0.278, "formation_energy_eV_per_atom": -0.572, "structure_is_from": "the Materials Project"}, {"formula": "La5RhAu2", "space_group": "Pnma", "share_of_atoms": 0.222, "formation_energy_eV_per_atom": -0.709, "structure_is_by_analogy": true}], "energy_above_that_mixture_meV_per_atom": 40}, "notes_on_the_results": {"notes": ["DFT reaches this structure both by itself and after a learned potential has taken the relaxation's first steps. No distortion of lower symmetry was looked for, except any that an order of spins or orbitals brings, so the crystal may be unstable against one.", "The magnetic order is undecided, since the lowest states are too close to rank with confidence. DFT often gives a metal weak moments that the real one lacks, so this one's may not be real."]}, "run_times": {"relaxation_and_ground_state": ["The learned potential PET-MAD, first guess at the structure, which DFT may not use (18 atoms): 13 s on 4 vCPUs (AMD EPYC).", "Our DFT code, r²SCAN single point (18 atoms, 24 k-points, spin-polarised): 2.8 min on 4 vCPUs (Intel Xeon).", "Our DFT code, r²SCAN single point, 14 runs (18 atoms): from 9 s (60 k-points, light settings) to 3.6 min (168 k-points, spin-polarised) on 16 vCPUs, summing to 20 min.", "Our DFT code, r²SCAN relaxation, 2 runs (18 atoms, spin-polarised): 76 s (24 k-points, 4 steps) and 1.7 min (72 k-points, 8 steps) on 16 vCPUs.", "Our DFT code, r²SCAN single point with band energies (18 atoms, 168 k-points, bands at 144 k-points, spin-polarised): 5.8 min on 16 vCPUs (Intel Xeon).", "Our DFT code, r²SCAN single point with density of states (18 atoms, 36 k-points, 288-point k-mesh for the density of states, spin-polarised): 81 s on 16 vCPUs (Intel Xeon).", "Our DFT code, r²SCAN+SOC single point with density of states (18 atoms, 36 k-points, 288-point k-mesh for the density of states): 18 min on 16 vCPUs (Intel Xeon).", "Together these used 13 vCPU-hours."]}}